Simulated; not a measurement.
{"formula": "SbSeF", "space_group": "P3m1", "property": "point defect", "of": {"defect": "Se vacancy"}, "method": {"name": "r²SCAN+rVV10 supercell at one k-point, searched from several starting structures in PBEsol, corrected for its size, and set against HSE06's band edges", "program": "VASP 6.6.1, with our DFT code for the band edges and the permittivity, and pydefect 0.10.1 for the correction", "known_error": "Seven anion vacancies' levels were 0.6 eV from measured ones on average; formation energies were 0.5 eV off for Schottky and Frenkel pairs, nearly all in halides, and a like calculation of neutral oxygen vacancies was 0.8 eV off."}, "notes": ["Charges from +2 to 0 were calculated, in a supercell of 54 atoms whose images lie 11.6 Å apart. There, at one mean-value k-point, away from Γ, VASP relaxed eight defect structures with PBEsol, and then, with r²SCAN+rVV10, the best at each charge that the defect held. A relaxation stops, often at its first step in the second functional, once it is predicted to gain under 4 meV more in the first or 8 meV in the second, and that gain is counted. One that runs out of steps may have up to 50 meV left. The size correction (after Kumagai and Oba) uses a static permittivity taken as 9 to over 200 by axis. In our DFT code's perturbation theory with r²SCAN a polar vibration is imaginary, at 31i cm⁻¹, so the crystal has no static permittivity of its own, and that vibration is taken as real and very soft.", "Only the nearest neighbours are listed, so longer bonds may be left out.", "The remaining notes are on the crystal's structure and ground state.", "With spin–orbit coupling a gap in r²SCAN+rVV10 is usually too narrow, so it needn't be nearer the real one than the gap without."], "caution": "Some of these results are doubtful; see the notes after them.", "structure": {"cell": {"a": 3.95, "c": 4.698}, "sites": [["Sb", "1a", 0, 0, 0], ["Se", "1b", "1/3", "2/3", 0.3323], ["F", "1c", "2/3", "1/3", 0.8361]], "relaxed_in": "r²SCAN+rVV10", "starting_structure": "a calculated one from the Alexandria database"}, "values": {"stable_charges": null, "transition_levels": null, "formation_energy_with_fermi_level_at_valence_band_top_eV": null, "formation_energy_with_fermi_level_in_mid_gap_eV": null}, "ground_state": {"method": "r²SCAN+rVV10", "program": "our DFT code", "energy_above_hull_meV_per_atom": 105, "magnetic_order": "none"}, "notes_on_the_results": {"notes": ["By its imaginary polar vibration the perfect crystal would distort at 0 K, and these numbers are for the undistorted form.", "The band edges are HSE06's, by our DFT code, 1.2 eV apart. Aligned by the mean electrostatic potential, HSE06's valence-band top lies 0.18 eV below r²SCAN+rVV10's, and its conduction-band bottom 0.14 eV above r²SCAN+rVV10's, whose gap is 0.89 eV with the supercell's settings. These values leave out spin–orbit coupling, which narrows the ground state's gap by 0.11 eV. Unless it is said below, a deep level stays put while those edges move, so its depth changes by that edge's shift.", "The defect's levels aren't settled, since at a charge of +2, +1 and 0 the whole cell rearranged. Started from the same rearrangement, the perfect supercell falls by 0.18 eV in PBEsol, so at the search's rough settings the crystal itself isn't stable.", "The study goes on without counting those runs of the defect, so none of the numbers below is settled. As the Fermi level rises through the gap, the defect's charge goes from +2 to +1, then 0. (+2/+1) lies 0.68 eV above the valence-band top and 0.52 eV below the conduction-band bottom. (+1/0) isn't settled: at a charge of 0, a state that holds its electron may be missing. It isn't known whether the defect can turn negative.", "At a charge of +2, one F atom nearby moves 2.0 Å towards the site, and then has 2 Sb at 2.13 to 2.32 Å and 1 F at 2.46 Å, while one other F atom moves 1.9 Å towards the site. At a charge of +1, with one unpaired electron and 57% of the atoms' spin on one Sb, one F atom nearby moves 1.3 Å towards the site, and then has 1 Sb at 1.95 Å, while 2 other F atoms move 0.8 to 1.3 Å towards the site.", "Formation energy, not settled: 0.17 eV with the Fermi level in mid-gap (−1.04 eV at the valence-band top and 0.85 eV or less at the conduction-band bottom), under the conditions of growth that favour the defect most, with a chemical potential, counted from the element at 0 K, of −0.48 eV for Se, in equilibrium with elemental Sb and solid Sb₂Se₃ from the Materials Project. Under the conditions that favour it least, it costs 0.47 eV more. Where the energy is below zero, the defect would form until it had moved the Fermi level. These energies put the crystal 105 meV per atom above its competing phases of other formulas, so it is taken as level with them, which narrows the chemical potentials' range or fixes them.", "At a charge of +1 the defect can capture a hole from the valence-band top, which frees 0.68 eV. Its luminescence isn't settled, since its levels aren't, so these numbers are only for information. The atoms then rearrange, by 24.1 amu^½ Å in mass-weighted distance, and give 0.32 eV to phonons, so the emission peaks at 0.36 eV. Of that relaxation, 0.22 eV is the correction for the cell's size, mostly for the ions' polarisation beyond it. The motion and its forces are only those within the cell. An atom moves by 1.5 Å or more, so that distance is too long if a like site lies nearer. By the forces that set off that motion, the phonons' mean energy is 39 meV, and so the Huang–Rhys factor is 8.3. That makes the band 0.26 eV wide at half its height in the cold, and 0.33 eV at 300 K. The two states' parabolas cross 0.10 eV up, which is the classical barrier to capture without light. Any error in HSE06's gap passes into these energies.", "At a charge of +2, +1 and 0 at least one starting structure didn't settle, or rearranged the whole cell, and is left out. Not every starting structure settled in the search for a distortion that traps an electron at a charge of +2, so a lower state at a charge of +1 may have been missed.", "These further numbers aren't settled. States at a charge of +2, +1 and 0 aren't counted, since the whole cell rearranged. If they are counted, then by r²SCAN+rVV10's own states, at +2, +1 and 0, the metastable (+1/0) lies 0.04 eV below the conduction-band bottom, the charge is +2 throughout the gap, the uncounted state at a charge of +1 misses being stable by 0.55 eV and the uncounted state at a charge of 0 misses being stable by 0.51 eV. A rearranged cell's energy may include the 0.18 eV that the perfect supercell gains too. The formation energy in mid-gap is then −1.23 eV, under the conditions of growth that favour the defect most.", "The remaining notes are on the crystal's structure and ground state.", "At its size, the gap in r²SCAN+rVV10 is typically 20 to 40% too narrow, by our tests, and can be under half the real one."]}, "run_times": {"this_property": ["Our DFT code, r²SCAN single point, 2 runs (3 atoms): 4 s (144 k-points) and 6 s (800 k-points) on 4 vCPUs (AMD EPYC).", "Our DFT code, r²SCAN single point with band energies, 4 runs (3 atoms): from 5 s (448 k-points, bands at 3 k-points) to 11 s (288 k-points, bands at 4 k-points) on 4 vCPUs, summing to 31 s.", "Our DFT code, HSE06 single point with band energies (3 atoms, 288 k-points, bands at 1 k-point): 64 s on 16 vCPUs (Intel Xeon).", "Our DFT code, r²SCAN DFPT Γ-point phonons, permittivity and Born charges with their ground state (3 atoms, 448 k-points, 1,210-point k-mesh for the density and further k-points of its own for the field's response): 81 s on 4 vCPUs (Intel Xeon).", "Our DFT code, r²SCAN DFPT Γ-point phonons with their ground state (3 atoms, 1,764 k-points): 12 s on 16 vCPUs (AMD EPYC).", "pydefect, finite-size charge corrections, 14 runs: 3 to 6 s each on 4 vCPUs (AMD EPYC), summing to 53 s.", "Its runs, timed or not, include those on the perfect crystal, and any on an element, but not those behind its hull of competing phases."]}}